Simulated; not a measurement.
{"material": "amorphous Si₀.₇Ti₀.₃O₂ on monolayer MoS₂", "family": "amorphous insulators on monolayer channels", "design": {"channel": "MoS2", "host": "Si", "guest": "Ti", "share": 0.3, "nitrogen": 0}, "what": "one periodic stack of amorphous Si₀.₇Ti₀.₃O₂ and monolayer MoS₂, with two interfaces", "formula": "Mo12Ti12H8O84S24Si28", "method": "A stack is periodic, with one perfect trigonal prismatic sheet of 12 formula units between the two faces of a film of the insulator. The film was melted and quenched alone by the learned potential PET-MAD, with every mass set to 25 u, and four hydrogens on each face, which extra anions balance (two H₂O in an oxide). Restraints kept it within 21 Å, the anions apart, and each hydrogen on an anion near its face. That potential, with D3's dispersion, laid the sheet on the film and set the stack's height. Then r²SCAN+rVV10 relaxed its atoms for up to about eight steps at Γ, and r²SCAN at one other k-point lined up the sheet and the film's middle by the potentials at their atoms. The insulator's edges are medians over 6 cells of the glass alone, which PET-MAD quenched and r²SCAN relaxed. They are from PBE0 with 1/ε∞ of exact exchange, in one snapshot of PET-MAD's zero-point and 300 K vibrations. The sheet is cut from the 2H crystal, as r²SCAN+rVV10 relaxes that. Its edges are the free sheet's in HSE06, each moved as spin–orbit coupling moves r²SCAN's. The code is our DFT code, but for the crystal, the spin–orbit shifts and the glass's ε∞, which are VASP's.", "check_against_measurements": {"summary": "This method failed its check, against 20 barriers for holes by photoemission on MoS₂ and WS₂ of one or more layers. A change of insulator was 1.31 eV off (root mean square), where 0.5 was allowed and predicting no change gives 1.28. The values were 1.0 eV off, and the worst, one each of TiO₂ and ZnO, 2.5 eV. Three changes of channel on silica were 0.95 eV off, against 0.57. Six conduction edges by internal photoemission were from 0.4 eV too low to 1.4 eV too high. These figures are from before hydrogen was tethered to the anions in the melt. The channel's gap, which the barrier for electrons subtracts, is unchecked, as are the density, the permittivity and the bonds.", "properties": {}}, "caveats": ["The barriers rest on the dipoles of the film's faces, which the potential and the assumed amount of hydrogen set, and the standard errors leave that out. The potential feels no long-range field, and nothing keeps a film unpolarised. So a stack's barriers are for the film's middle, between faces whose own can differ by 2 eV. An insulator that is grown on a sheet may meet it quite differently, and its screening of the sheet's gap isn't included.", "A stack has a gap if r²SCAN gives it over 0.3 eV at its one k-point. The others are averaged in, and the mean is unsound if they are the majority.", "By our own rule, a cell is partly crystallised if its cations' strongest Bragg peak is over half a perfect crystal's. Glassy ones have 0.15 to 0.4 of it, and some lie between.", "The hybrid's gaps of these glasses can miss those of real films by about 2 eV either way. Silica's is 9.9 eV against a measured 8.9 (Afanas'ev and Stesmans, 2000).", "The quick quench leaves defects in some films, such as molecules of water, or silicon with under four anions."], "against_photoemission": "This very pair wasn't compared. In the check's SiO₂ on monolayer MoS₂, the insulator's conduction edge over the channel's valence edge is 1.41 eV above one group's measured value. In the check's SiO₂ on multilayer MoS₂, the insulator's conduction edge over the channel's valence edge is 0.97 eV above one group's measured value. This design may miss by another amount.", "this_stack": {"electron_barrier_ev": 1.113, "hole_barrier_ev": 4.01, "r2scan_gap_at_one_k_point_ev": 1.852}, "mean_of_all_stacks": {"electron_barrier_ev": 1.43, "hole_barrier_ev": 3.693, "percent_with_a_gap": 100.0}, "partly_crystallised": false, "strongest_bragg_peak_of_the_cations": 0.179, "closest_pair_across_without_hydrogen": {"atoms": "S–O", "angstrom": 3.03}, "hydrogens_on_no_anion": 0, "oxygens_with_two_or_more_hydrogens": 0, "silicons_with_under_four_anions": 0, "quench_ps": 14.1, "structure_from_learned_potential": {"lattice_angstrom": [[11.0, 0.0, 0.0], [-5.5, 9.526, 0.0], [0.0, 0.0, 26.704]], "sites_fractional": [["Mo", 0.1663, 0.6863, 0.0618], ["S", 0.8316, 0.3526, 0.0036], ["S", 0.8326, 0.3529, 0.1199], ["Mo", 0.3326, 0.02, 0.0614], ["S", 0.9993, 0.6862, 0.0035], ["S", 0.0, 0.6877, 0.1198], ["Mo", 0.1651, 0.1875, 0.0606], ["S", 0.8313, 0.853, 0.0037], ["S", 0.8337, 0.8548, 0.1201], ["Mo", 0.332, 0.5193, 0.062], ["S", 0.9975, 0.1862, 0.003], ["S", 0.9998, 0.187, 0.1194], ["Mo", 0.4996, 0.8537, 0.0622], ["S", 0.1656, 0.5195, 0.0037], ["S", 0.1649, 0.5191, 0.12], ["Mo", 0.4989, 0.353, 0.062], ["S", 0.1659, 0.02, 0.0028], ["S", 0.1655, 0.0228, 0.1186], ["Mo", 0.6658, 0.687, 0.0625], ["S", 0.3339, 0.3545, 0.0032], ["S", 0.3306, 0.3519, 0.1196], ["Mo", 0.8323, 0.0204, 0.0617], ["S", 0.4991, 0.6875, 0.0048], ["S", 0.4983, 0.6863, 0.1205], ["Mo", 0.6657, 0.1861, 0.0619], ["S", 0.3333, 0.8529, 0.0036], ["S", 0.3329, 0.8537, 0.1198], ["Mo", 0.8328, 0.5195, 0.0618], ["S", 0.5, 0.1871, 0.0036], ["S", 0.4985, 0.1859, 0.1201], ["Mo", 0.9992, 0.8538, 0.0614], ["S", 0.666, 0.521, 0.0044], ["S", 0.6667, 0.5201, 0.1202], ["Mo", 0.9985, 0.3524, 0.0615], ["S", 0.6654, 0.0197, 0.0037], ["S", 0.6663, 0.0206, 0.1202], ["O", 0.4364, 0.0421, 0.7088], ["O", 0.3048, 0.1704, 0.7447], ["O", 0.7211, 0.0807, 0.8012], ["O", 0.9416, 0.7403, 0.3471], ["O", 0.6867, 0.7784, 0.3965], ["O", 0.1389, 0.2535, 0.3674], ["O", 0.4477, 0.3077, 0.8331], ["Si", 0.02, 0.5249, 0.7801], ["Si", 0.7533, 0.2403, 0.7968], ["O", 0.4449, 0.9812, 0.8162], ["O", 0.8522, 0.7891, 0.5796], ["O", 0.3971, 0.065, 0.3686], ["O", 0.1859, 0.128, 0.565], ["O", 0.7231, 0.6443, 0.2876], ["Ti", 0.2295, 0.0836, 0.5022], ["O", 0.8399, 0.4786, 0.6459], ["Si", 0.6145, 0.3758, 0.8417], ["Si", 0.2874, 0.0379, 0.7137], ["O", 0.3622, 0.6482, 0.5594], ["O", 0.6794, 0.471, 0.7908], ["O", 0.1103, 0.4051, 0.4463], ["Si", 0.68, 0.4219, 0.6317], ["O", 0.8425, 0.8647, 0.4789], ["O", 0.2608, 0.1874, 0.2416], ["Ti", 0.7681, 0.06, 0.5368], ["O", 0.864, 0.4823, 0.4116], ["O", 0.6612, 0.259, 0.3633], ["O", 0.6581, 0.8219, 0.6628], ["O", 0.6571, 0.3843, 0.5725], ["Si", 0.4742, 0.8123, 0.5688], ["Ti", 0.3654, 0.333, 0.7766], ["Si", 0.5985, 0.1661, 0.6974], ["O", 0.3469, 0.4286, 0.2878], ["Si", 0.5017, 0.2287, 0.3593], ["Si", 0.3983, 0.3259, 0.2648], ["Si", 0.0238, 0.342, 0.4986], ["O", 0.1559, 0.9006, 0.737], ["O", 0.1916, 0.8545, 0.3065], ["O", 0.5092, 0.4012, 0.2196], ["Si", 0.8373, 0.4689, 0.4715], ["O", 0.57, 0.8399, 0.8455], ["Ti", 0.5558, 0.2251, 0.5391], ["Si", 0.5306, 0.3726, 0.4583], ["O", 0.0443, 0.7302, 0.65], ["O", 0.4261, 0.2855, 0.5032], ["O", 0.5537, 0.6283, 0.9002], ["Ti", 0.2302, 0.5075, 0.5953], ["Ti", 0.8181, 0.6488, 0.7899], ["O", 0.8673, 0.0754, 0.5911], ["O", 0.6699, 0.2641, 0.843], ["O", 0.6743, 0.9573, 0.4597], ["O", 0.6722, 0.4658, 0.8925], ["O", 0.1289, 0.3826, 0.5456], ["O", 0.8652, 0.6129, 0.4954], ["O", 0.6693, 0.0795, 0.6754], ["O", 0.3614, 0.0463, 0.4684], ["Si", 0.4434, 0.4447, 0.6622], ["Ti", 0.011, 0.8397, 0.6911], ["O", 0.9458, 0.9472, 0.6648], ["O", 0.4713, 0.2778, 0.3069], ["O", 0.4486, 0.8785, 0.5169], ["O", 0.967, 0.6233, 0.8067], ["O", 0.3519, 0.5133, 0.6433], ["O", 0.148, 0.1186, 0.449], ["O", 0.9069, 0.0355, 0.4003], ["Si", 0.5468, 0.6338, 0.4213], ["O", 0.4652, 0.5505, 0.3723], ["Si", 0.8194, 0.3899, 0.3602], ["O", 0.3604, 0.2918, 0.6357], ["Si", 0.0034, 0.5703, 0.6615], ["O", 0.4353, 0.5816, 0.812], ["Si", 0.2909, 0.1415, 0.6094], ["O", 0.4275, 0.8819, 0.418], ["Si", 0.5001, 0.8518, 0.464], ["O", 0.9167, 0.3606, 0.7964], ["O", 0.2566, 0.5014, 0.8841], ["O", 0.5888, 0.2729, 0.6598], ["O", 0.1748, 0.849, 0.4049], ["Si", 0.5635, 0.9399, 0.8023], ["O", 0.6425, 0.866, 0.5623], ["O", 0.5866, 0.5394, 0.4557], ["Ti", 0.6757, 0.7742, 0.3146], ["O", 0.2037, 0.682, 0.2375], ["O", 0.2342, 0.5435, 0.3443], ["O", 0.6818, 0.2533, 0.7457], ["Si", 0.3385, 0.9622, 0.4168], ["O", 0.2276, 0.0302, 0.6559], ["Si", 0.7868, 0.9175, 0.4339], ["O", 0.5218, 0.859, 0.7488], ["Ti", 0.1027, 0.3922, 0.379], ["O", 0.107, 0.0105, 0.3553], ["O", 0.4457, 0.4438, 0.7224], ["O", 0.9729, 0.6947, 0.2511], ["O", 0.1026, 0.5352, 0.6273], ["Si", 0.865, 0.6406, 0.2981], ["Si", 0.3795, 0.5604, 0.3231], ["Si", 0.1447, 0.7867, 0.2508], ["O", 0.177, 0.5679, 0.7992], ["O", 0.6078, 0.5159, 0.6442], ["O", 0.4717, 0.6937, 0.4568], ["Si", 0.5747, 0.6964, 0.8439], ["O", 0.4746, 0.3127, 0.4036], ["O", 0.4059, 0.1159, 0.5784], ["O", 0.828, 0.4834, 0.3128], ["O", 0.7249, 0.7247, 0.824], ["Ti", 0.5511, 0.8907, 0.6808], ["O", 0.4848, 0.7091, 0.2974], ["O", 0.7802, 0.9297, 0.2935], ["O", 0.4404, 0.8524, 0.6231], ["O", 0.1053, 0.8975, 0.5123], ["Si", 0.104, 0.8622, 0.3535], ["Si", 0.2651, 0.501, 0.8228], ["Si", 0.077, 0.1033, 0.3946], ["O", 0.9298, 0.3354, 0.3547], ["O", 0.8595, 0.7166, 0.728], ["O", 0.0203, 0.5406, 0.7198], ["O", 0.9183, 0.1743, 0.4954], ["Ti", 0.809, 0.9008, 0.6189], ["O", 0.2036, 0.9143, 0.2109], ["O", 0.665, 0.3511, 0.4744], ["O", 0.9239, 0.413, 0.5024], ["Ti", 0.9199, 0.7865, 0.5194], ["O", 0.216, 0.3482, 0.7983], ["O", 0.6676, 0.1462, 0.5429], ["H", 0.1745, 0.1643, 0.2586], ["H", 0.5951, 0.4833, 0.2301], ["H", 0.2989, 0.7122, 0.2473], ["H", 0.2254, 0.0067, 0.2227], ["H", 0.4721, 0.0586, 0.8388], ["H", 0.6313, 0.5245, 0.901], ["H", 0.1725, 0.4884, 0.9], ["H", 0.4556, 0.578, 0.91]]}, "structure_after_r2scan": {"lattice_angstrom": [[11.0, 0.0, 0.0], [-5.5, 9.526, 0.0], [0.0, 0.0, 26.704]], "sites_fractional": [["Mo", 0.1763, 0.7375, 0.056], ["S", 0.8423, 0.4037, 0.9976], ["S", 0.8431, 0.4035, 0.1149], ["Mo", 0.3427, 0.0707, 0.0561], ["S", 0.0091, 0.7368, 0.9976], ["S", 0.0096, 0.7371, 0.1144], ["Mo", 0.1763, 0.2377, 0.0556], ["S", 0.8419, 0.9029, 0.9977], ["S", 0.8438, 0.9045, 0.1149], ["Mo", 0.3433, 0.5706, 0.0562], ["S", 0.0089, 0.2369, 0.9973], ["S", 0.0099, 0.2372, 0.1144], ["Mo", 0.5095, 0.9043, 0.0564], ["S", 0.1762, 0.5706, 0.9977], ["S", 0.176, 0.5701, 0.1142], ["Mo", 0.5096, 0.4037, 0.0568], ["S", 0.1762, 0.0705, 0.9973], ["S", 0.176, 0.0719, 0.114], ["Mo", 0.6764, 0.7374, 0.0568], ["S", 0.3446, 0.4045, 0.9977], ["S", 0.3421, 0.4035, 0.1148], ["Mo", 0.8429, 0.0703, 0.0561], ["S", 0.5101, 0.7384, 0.9984], ["S", 0.509, 0.7372, 0.1151], ["Mo", 0.6762, 0.2373, 0.0563], ["S", 0.3432, 0.9044, 0.9977], ["S", 0.3428, 0.9039, 0.1146], ["Mo", 0.8432, 0.5702, 0.0565], ["S", 0.5098, 0.2378, 0.9978], ["S", 0.5092, 0.2364, 0.1149], ["Mo", 0.0095, 0.9039, 0.056], ["S", 0.6768, 0.5706, 0.999], ["S", 0.6766, 0.5705, 0.1153], ["Mo", 0.0089, 0.4033, 0.056], ["S", 0.676, 0.0707, 0.9978], ["S", 0.6767, 0.0708, 0.1147], ["O", 0.4511, 0.0394, 0.7133], ["O", 0.3283, 0.1742, 0.7491], ["O", 0.7288, 0.0686, 0.8084], ["O", 0.9235, 0.7214, 0.3467], ["O", 0.675, 0.7504, 0.403], ["O", 0.1252, 0.231, 0.3686], ["O", 0.463, 0.3192, 0.8378], ["Si", 0.0239, 0.51, 0.7841], ["Si", 0.7638, 0.2285, 0.8012], ["O", 0.4518, 0.9746, 0.8181], ["O", 0.8437, 0.757, 0.5834], ["O", 0.3884, 0.0357, 0.3677], ["O", 0.1944, 0.0991, 0.5685], ["O", 0.698, 0.6123, 0.2927], ["Ti", 0.217, 0.0576, 0.5022], ["O", 0.8458, 0.4909, 0.6497], ["Si", 0.6289, 0.3766, 0.84], ["Si", 0.3031, 0.0366, 0.72], ["O", 0.3428, 0.6419, 0.5607], ["O", 0.682, 0.4578, 0.785], ["O", 0.1009, 0.3872, 0.4457], ["Si", 0.6847, 0.42, 0.6353], ["O", 0.8259, 0.854, 0.4866], ["O", 0.2518, 0.184, 0.241], ["Ti", 0.7664, 0.0363, 0.538], ["O", 0.8512, 0.4583, 0.4108], ["O", 0.648, 0.2381, 0.3615], ["O", 0.6659, 0.814, 0.6657], ["O", 0.6661, 0.3749, 0.5765], ["Si", 0.4675, 0.8016, 0.5715], ["Ti", 0.3796, 0.3383, 0.7795], ["Si", 0.6122, 0.1617, 0.6999], ["O", 0.3461, 0.4212, 0.2913], ["Si", 0.4863, 0.2015, 0.3594], ["Si", 0.3909, 0.3152, 0.2664], ["Si", 0.0164, 0.3254, 0.4982], ["O", 0.17, 0.9022, 0.7443], ["O", 0.1679, 0.8419, 0.3011], ["O", 0.5069, 0.3916, 0.223], ["Si", 0.829, 0.4492, 0.4707], ["O", 0.5663, 0.824, 0.8482], ["Ti", 0.5652, 0.2121, 0.5452], ["Si", 0.5189, 0.3412, 0.4609], ["O", 0.0724, 0.7253, 0.6584], ["O", 0.421, 0.2492, 0.5068], ["O", 0.5648, 0.6164, 0.9002], ["Ti", 0.2211, 0.4911, 0.5949], ["Ti", 0.822, 0.6361, 0.7919], ["O", 0.8711, 0.0497, 0.5907], ["O", 0.6745, 0.2581, 0.8433], ["O", 0.6626, 0.9425, 0.46], ["O", 0.7156, 0.4902, 0.8833], ["O", 0.1237, 0.3655, 0.5448], ["O", 0.8517, 0.5944, 0.4922], ["O", 0.6753, 0.0732, 0.6731], ["O", 0.3313, 0.01, 0.4652], ["Si", 0.4413, 0.4351, 0.6622], ["Ti", 0.0301, 0.8354, 0.6961], ["O", 0.9577, 0.9326, 0.6649], ["O", 0.4484, 0.2505, 0.3085], ["O", 0.4455, 0.8741, 0.5199], ["O", 0.9692, 0.608, 0.8093], ["O", 0.3511, 0.5013, 0.6397], ["O", 0.1348, 0.1069, 0.4533], ["O", 0.8944, 0.0092, 0.4032], ["Si", 0.531, 0.6085, 0.428], ["O", 0.4398, 0.527, 0.3804], ["Si", 0.8073, 0.3662, 0.359], ["O", 0.3629, 0.28, 0.6374], ["Si", 0.0078, 0.5587, 0.6663], ["O", 0.4382, 0.5682, 0.8126], ["Si", 0.3014, 0.1268, 0.6138], ["O", 0.4116, 0.85, 0.4203], ["Si", 0.4903, 0.8348, 0.4678], ["O", 0.9279, 0.3475, 0.8033], ["O", 0.2633, 0.4901, 0.8865], ["O", 0.601, 0.2761, 0.6669], ["O", 0.1619, 0.8097, 0.3992], ["Si", 0.5697, 0.931, 0.8059], ["O", 0.6322, 0.8447, 0.5637], ["O", 0.5654, 0.5065, 0.4605], ["Ti", 0.6704, 0.7538, 0.3215], ["O", 0.1746, 0.6779, 0.2275], ["O", 0.219, 0.5254, 0.3445], ["O", 0.7066, 0.2415, 0.7471], ["Si", 0.3209, 0.9279, 0.4142], ["O", 0.2389, 0.0226, 0.6624], ["Si", 0.7732, 0.8961, 0.4375], ["O", 0.535, 0.8583, 0.7511], ["Ti", 0.0895, 0.371, 0.3784], ["O", 0.1003, 0.9888, 0.3622], ["O", 0.4415, 0.4427, 0.7222], ["O", 0.9446, 0.6781, 0.2495], ["O", 0.0902, 0.5077, 0.6297], ["Si", 0.8461, 0.6178, 0.2985], ["Si", 0.3702, 0.5473, 0.328], ["Si", 0.1149, 0.7789, 0.245], ["O", 0.1839, 0.5593, 0.8014], ["O", 0.6062, 0.5093, 0.6444], ["O", 0.4684, 0.6776, 0.4654], ["Si", 0.5774, 0.6841, 0.8448], ["O", 0.4623, 0.2818, 0.4062], ["O", 0.4262, 0.1066, 0.5881], ["O", 0.8228, 0.4648, 0.3123], ["O", 0.7253, 0.7158, 0.8215], ["Ti", 0.56, 0.8854, 0.6827], ["O", 0.483, 0.6999, 0.3073], ["O", 0.7795, 0.9078, 0.3], ["O", 0.4416, 0.8423, 0.6269], ["O", 0.0859, 0.8722, 0.5123], ["Si", 0.0882, 0.8391, 0.3517], ["Si", 0.2682, 0.489, 0.8257], ["Si", 0.0653, 0.0839, 0.3978], ["O", 0.9148, 0.3079, 0.3542], ["O", 0.8756, 0.7112, 0.7311], ["O", 0.0181, 0.5161, 0.7235], ["O", 0.9103, 0.1577, 0.4956], ["Ti", 0.8155, 0.8808, 0.6219], ["O", 0.163, 0.9089, 0.2071], ["O", 0.6588, 0.3284, 0.4766], ["O", 0.9197, 0.4, 0.5027], ["Ti", 0.903, 0.7621, 0.5209], ["O", 0.2215, 0.3367, 0.801], ["O", 0.6749, 0.1315, 0.5471], ["H", 0.1715, 0.1956, 0.2367], ["H", 0.5874, 0.4791, 0.2332], ["H", 0.2672, 0.723, 0.2133], ["H", 0.1963, 0.0028, 0.2203], ["H", 0.4648, 0.0296, 0.8476], ["H", 0.6693, 0.5383, 0.8976], ["H", 0.1894, 0.4931, 0.9047], ["H", 0.4697, 0.5634, 0.913]]}, "definitions": "The barrier for holes is the channel's valence edge less the insulator's, and that for electrons is the insulator's conduction edge less the channel's. By our own rule, the glass's valence edge passes over one filled level for every 20 anions, which in oxides usually puts it 0.2 to 0.7 eV under the highest, and with nitrogen can put it further. Its conduction edge passes over up to as many empty levels that are spread over fewer than ten atoms.", "run_times": ["r²SCAN and HSE06 on the channel in our DFT code, 2 runs (3 to 12 atoms): 8 to 30 s each on 16 vCPUs (AMD EPYC, Intel Xeon).", "melt, quench and vibrations of the glass with PET-MAD, 6 runs (111 atoms): 951 to 2,157 s each on 4 vCPUs (AMD EPYC, Intel Xeon).", "r²SCAN relaxation of the glass in our DFT code, 6 runs (111 atoms): 108 to 285 s each on 16 vCPUs (AMD EPYC).", "levels of the glass in our DFT code, once with HSE06 and twice with dielectric-dependent PBE0, 6 runs (111 atoms): 272 to 908 s each on 16 vCPUs (AMD EPYC, Intel Xeon).", "melt and quench of the film with PET-MAD, 16 runs (132 atoms): 1,597 to 3,472 s each on 4 vCPUs (AMD EPYC).", "relaxation of the sheet on the film with PET-MAD and D3, 16 runs (168 atoms): 308 to 651 s each on 4 vCPUs (AMD EPYC).", "r²SCAN+rVV10 relaxation of the stack in our DFT code, 16 runs (168 atoms): 65 to 126 s each on 16 vCPUs (AMD EPYC)."]}